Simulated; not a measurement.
{"formula": "NaAc2MnO6", "space_group": "P2_1/c", "property": "plasma frequency and Fermi velocity", "method": {"name": "r²SCAN+U (U = 1.7 eV on Mn)", "program": "The DFT code and BoltzTraP2 26.3.1", "known_error": "In our tests on 28 metals, its plasma frequencies missed the measured ones by 13% in the median and were mostly too high, most of all in the magnets Fe and FeSn, at 1.7 and 2.6 times the measured."}, "notes": ["BoltzTraP2 interpolated the bands from 1612 irreducible k-points. The sums over the Fermi surface are at 300 K, without spin–orbit coupling. The plasma frequency is Drude's, unscreened. All electrons are taken to have one mean free path λ, which isn't calculated. Correlations that make electrons heavier are left out.", "These figures depend on the U, and this method can leave a real Mott insulator metallic.", "These are the figures of the magnetic order that is given, and can change much with that order.", "The remaining notes are on the crystal's structure and ground state.", "r²SCAN+U can choose the wrong magnetic order, or give one to a crystal that really has none."], "caution": "The crystal's structure or ground state is in some doubt; see the notes after the results.", "structure": {"cell": {"a": 5.702, "b": 5.757, "c": 9.87, "beta": 125.26}, "sites": [["Na", "2a", 0, 0, 0], ["Mn", "2d", 0.5, 0, 0.5], ["Ac", "4e", 0.2424, 0.0423, 0.7493], ["O", "4e", 0.1967, 0.188, 0.4644], ["O", "4e", 0.2764, 0.7312, 0.4619], ["O", "4e", 0.3409, 0.0183, 0.271]], "relaxed_in": "r²SCAN+U (U = 1.7 eV on Mn)", "starting_structure": "a calculated one from the Alexandria database"}, "values": {"plasma_frequency_eV": 0.68, "rms_fermi_velocity_1e5_m_per_s": 0.62, "resistivity_times_mean_free_path_1e-16_ohm_m2": 71.9, "lowest_plasma_frequency_eV": 0.61, "highest_plasma_frequency_eV": 0.77, "resistivity_times_mean_free_path_along_best_axis_1e-16_ohm_m2": 60.5, "resistivity_times_mean_free_path_along_worst_axis_1e-16_ohm_m2": 82.8, "spin_polarisation_of_current_percent": 100}, "ground_state": {"method": "r²SCAN+U", "program": "dft", "energy_above_hull_meV_per_atom": 62, "magnetic_order": "ferromagnetic"}, "notes_on_the_results": {"notes": ["The plasma frequency is 0.77 eV along b, 0.66 at 15° from the normal to the ab plane and 0.61 at 15° from a, with a root mean square of 0.68.", "The resistivity times λ is 60.5 × 10⁻¹⁶ Ω m² along b, 76.2 at 8° from the normal to the ab plane and 82.8 at 8° from a, with a harmonic mean of 71.9.", "The mean plasma frequency is 0.68 eV for the majority spin and 0.00 eV for the minority spin, which add in squares. In these sums the two spins have 0.61 and 0.00 states per eV and atom. With one relaxation time, the current's spin polarisation is 100%, in favour of the majority spin.", "The remaining notes are on the crystal's structure and ground state.", "The crystal comes out as a metal with its U, which suits insulators: a U favours moments, and an order of charges or orbitals that would open a gap can be missed."]}, "run_times": {"this_property": ["r²SCAN+U single point with band energies, 11 runs (20 atoms, 480 k-points, spin-polarised): from 2.8 min to 9.7 min (both of those: bands at 403 k-points) on 16 vCPUs, summing to 64 min.", "BoltzTraP2, band interpolation and Boltzmann transport, 4 runs (20 atoms): from 4 s (16 bands, 84 irreducible k-points) to 15 s (17 bands, 1,612 irreducible k-points) on 4 vCPUs, summing to 30 s.", "Together these used 17 vCPU-hours."]}}